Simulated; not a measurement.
{"formula": "ZnCoO3", "space_group": "C2/c", "property": "lattice thermal conductivity", "of": {"temperature_K": 600}, "method": {"name": "the phonons' Boltzmann equation with three-phonon, four-phonon and isotope scattering but none by spins, and wave-like tunnelling between branches, on forces from r²SCAN+U", "program": "The DFT code, phono3py 4.13 and FourPhonon 1.3, with our own scripts for the force constants", "known_error": "In our test of r²SCAN near 300 K on 44 crystals that are bonded in three dimensions, it lay typically 13% above single crystals' measured values and 50% above polycrystals', and one in ten was off by a factor of 2. None of those was a metal or a magnet, or held hydrogen."}, "notes": ["The crystal is taken as perfectly ordered, and any mixing of its elements on one kind of site, as in a solid solution, would usually lower the conductivity, and greatly if their masses differ widely.", "The conductivity is a mean over directions, for the perfect lattice as it is at 0 K, whether or not that survives to this temperature.", "The force constants were fitted to the forces in 70 randomly displaced supercells, with Born charges found by perturbation theory with PBEsol+U, on the crystal as relaxed in that, with a U of 3.32 eV on Co.", "The forces are those of the antiferromagnetic state that was calculated, at 0 K. Heat that the spins carry is left out, and so is their scattering of phonons. That scattering would lower the lattice's part, above all where the spins are disordered. In our test at 300 K, MnF₂, MnO and MnTe, and NiO and Fe₂O₃ with a U, came out at 0.7 to 1.4 times their measured conductivities, but Cr₂O₃ at 3.4 times.", "The strongest bonds set the cubic forces' share, which says little of a loosely held atom.", "The carriers' medians are weighted by the heat that each mode carries, and that of the free path needn't be the product of the other two. These medians follow whichever modes still carry the heat, so more scattering can raise them.", "Branches are counted from the lowest at each wavevector.", "The phonons' mesh has 350 wavevectors, and a listed mode's share of the heat is that of all its equivalent wavevectors together. The modes nearest Γ also stand for the longer waves that the mesh misses, so their shares, and those of the lowest frequencies, depend on the mesh.", "Tunnelling between branches is in the conductivity, and is left out of the shares of the heat and of the medians.", "An element's sites are numbered in the order in which the structure lists them.", "The heat capacity and the diffusivity too are the vibrations' alone.", "Wavevectors q are in the reciprocal axes of the conventional cell.", "The remaining notes are on the crystal's structure and ground state.", "In our tests on oxides, the gap in r²SCAN with a U missed measured ones by 0.5 eV on average, and was about as often too wide as too narrow.", "r²SCAN+U can choose the wrong magnetic order, or give one to a crystal that really has none."], "caution": "Some of these results are doubtful; see the notes after them.", "structure": {"cell": {"a": 9.436, "b": 8.481, "c": 5.037, "beta": 97.37}, "sites": [["Zn", "8f", 0.1846, 0.0947, 0.3048], ["Co", "4e", 0, 0.411, 0.25], ["Co", "4e", 0, 0.7542, 0.25], ["O", "8f", 0.1018, 0.418, 0.6086], ["O", "8f", 0.1023, 0.2671, 0.0946], ["O", "8f", 0.1272, 0.1075, 0.6535]], "relaxed_in": "r²SCAN+U (U = 2.3 eV on Co)", "starting_structure": "a calculated one from the Materials Project"}, "values": {"conductivity_W_per_m_K": 5.0, "conductivity_by_axis_W_per_m_K": {"a": 3.5, "b": 5.3, "c": 6.2}, "isotopically_pure_conductivity_W_per_m_K": 5.0, "conductivity_in_100_nm_grains_W_per_m_K": 3.4, "conductivity_by_axis_within_one_100_nm_grain_W_per_m_K": {"a": 2.2, "b": 3.5, "c": 4.5}, "frequency_below_which_heat_is_carried_in_100_nm_grains_cm-1": {"50%": 68, "90%": 208}, "percent_of_heat_by_the_lowest_three_branches_in_100_nm_grains": 78, "lattice_thermal_diffusivity_mm2_per_s": 1.3, "isochoric_heat_capacity_MJ_per_m3_K": 3.79, "heat_carriers": {"median_free_path_nm": 47, "median_speed_km_per_s": 3.4, "median_lifetime_ps": 12, "percent_of_heat_capacity_that_carries_half_the_heat": 0.4}, "frequency_below_which_heat_is_carried_cm-1": {"50%": 59, "90%": 142}, "percent_of_heat_by_frequency_cm-1": {"0 to 50": 40, "50 to 75": 30, "75 to 100": 15, "100 to 125": 3, "125 to 150": 2, "150 to 175": 2, "175 to 200": 1, "200 to 225": 1, "225 to 250": 1, "over 250": 5}, "percent_of_heat_by_branch": {"1": 28, "2": 38, "3": 20, "4": 2, "5": 1, "6": 1, "7 to 60": 11}, "modes_that_carry_the_most_heat": [{"branch": 2, "at": "q = (0, 1/5, 0)", "equivalent_wavevectors": 2, "frequency_cm-1": 34, "speed_km_per_s": 4.3, "lifetime_ps": 52, "percent_of_heat": 4.4}, {"branch": 3, "at": "q = (1/5, 0, 0)", "equivalent_wavevectors": 2, "frequency_cm-1": 45, "speed_km_per_s": 6.1, "lifetime_ps": 26, "percent_of_heat": 3.9}, {"branch": 2, "at": "q = (1/5, 1/5, 0)", "equivalent_wavevectors": 4, "frequency_cm-1": 37, "speed_km_per_s": 4.0, "lifetime_ps": 30, "percent_of_heat": 3.8}, {"branch": 2, "at": "q = (0, 0, 1/7)", "equivalent_wavevectors": 2, "frequency_cm-1": 39, "speed_km_per_s": 4.1, "lifetime_ps": 29, "percent_of_heat": 2.8}, {"branch": 3, "at": "q = (0, 1/5, 0)", "equivalent_wavevectors": 2, "frequency_cm-1": 58, "speed_km_per_s": 7.1, "lifetime_ps": 12, "percent_of_heat": 2.8}, {"branch": 3, "at": "q = (0, 0, 1/7)", "equivalent_wavevectors": 2, "frequency_cm-1": 67, "speed_km_per_s": 6.2, "lifetime_ps": 12, "percent_of_heat": 2.6}, {"branch": 1, "at": "q = (1/5, 1/5, 0)", "equivalent_wavevectors": 4, "frequency_cm-1": 34, "speed_km_per_s": 3.2, "lifetime_ps": 29, "percent_of_heat": 2.4}, {"branch": 3, "at": "q = (1/5, 1/5, 0)", "equivalent_wavevectors": 4, "frequency_cm-1": 67, "speed_km_per_s": 6.1, "lifetime_ps": 8.2, "percent_of_heat": 2.3}], "heat_capacity_weighted_anharmonic_linewidth_percent_of_frequency": 2.9, "cubic_forces_at_classical_thermal_displacements_percent_of_harmonic": 21, "four_phonon_percent_of_heat_carrying_phonons_scattering": 11, "tunnelling_percent_of_conductivity": 10}, "ground_state": {"method": "r²SCAN+U", "program": "dft", "energy_above_hull_meV_per_atom": 164, "magnetic_order": "antiferromagnetic"}, "notes_on_the_results": {"notes": ["Those differ slightly, which adds to the error of any difference between the runs, and can by itself fail a check.", "The conductivity would be 12% higher without four-phonon scattering, and unchanged in the relaxation-time approximation.", "Our own correction for the longest sound waves, which phono3py's mesh samples poorly, gives 17% of the conductivity.", "The grains' walls are taken to scatter every phonon. The conductivity in grains includes 0.51 W/(m K) of tunnelling, which was calculated again with the walls' scattering added to the modes' widths. The values by axis within one grain include tunnelling.", "Tunnelling isn't calculated again for the mean values without four-phonon scattering and with one isotope of each element, but is held at 0.51 W/(m K).", "By the fitted force constants, the lowest optical mode at Γ is 94 cm⁻¹, with 80% of its kinetic energy on Zn and 11% on O; and the lowest mode of the waves that double the cell, at the zone-boundary point q = (1, 0, 0), is 54 cm⁻¹, moving the atoms mostly along b, with 40% of its kinetic energy on Zn, 34% on Co (18% on Co2 and 16% on Co1) and 26% on O. A mode can be low because its atoms are heavy, so these shares needn't show which atom is held most loosely.", "A separate calculation of its harmonic spectrum, by frozen waves, found no imaginary mode at its own wavevectors.", "The remaining notes are on the crystal's structure and ground state.", "Another structure of this formula, one from the Materials Project in space group P-1, lies 22 meV per atom below the crystal."]}, "run_times": {"this_property": ["Drawing of randomly displaced supercells: 2 s on 4 vCPUs (AMD EPYC).", "r²SCAN+U single point, 74 runs (spin-polarised): from 25 s (60 atoms, 12 k-points) to 2.5 min (100 atoms, 12 k-points) on 16 vCPUs, summing to 76 min.", "PBEsol+U single point, 8 runs (20 atoms, spin-polarised): from 9 s (30 k-points, light settings) to 40 s (48 k-points) on 4 vCPUs, summing to 3.3 min.", "PBEsol+U single point, 2 runs (20 atoms, spin-polarised): 27 s (192 k-points) and 55 s (256 k-points) on 16 vCPUs.", "PBEsol+U search for the lowest filling of the orbitals, 2 runs (20 atoms, 12 k-points, spin-polarised, light settings): 16 to 55 s each on 4 vCPUs (Intel Xeon).", "PBEsol+U single point, 2 runs (20 atoms, spin-polarised): 53 s (30 k-points, light settings) and 86 s (48 k-points) on 4 vCPUs (Intel Xeon).", "PBEsol+U relaxation (20 atoms, 90 k-points, spin-polarised, 6 steps): 23 s on 16 vCPUs (AMD EPYC).", "PBEsol+U single point with band energies, 2 runs (20 atoms, 192 k-points, spin-polarised): 22 s (bands at 5 k-points) and 52 s (bands at 216 k-points) on 16 vCPUs (AMD EPYC).", "PBEsol+U DFPT permittivity and Born charges with their ground state (20 atoms, 192 k-points, further k-points of its own for the field's response, spin-polarised): 3.5 min on 16 vCPUs (Intel Xeon).", "phono3py and FourPhonon, phonon Boltzmann transport with three-phonon scattering and randomly sampled four-phonon processes, after a fit of force constants to given forces (20 atoms, 350 three-phonon q-points): 5.3 min on 16 vCPUs (Intel Xeon).", "Together these used 24 vCPU-hours."]}}